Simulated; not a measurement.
{"formula": "ZrPt12In3", "space_group": "P4/mmm", "property": "Bader charges", "method": {"name": "r²SCAN, with Bader's analysis of the density", "program": "our DFT code", "known_error": "In our tests on over 100 crystals, our DFT code's and VASP's mean charges of an element differed by 0.01 e in the median, and by about 0.3 e at most, in perchlorates, where our DFT code's match a calculation with all the electrons."}, "notes": ["Sites are numbered by element in the order of the structure's list, and are given only where an element's atoms differ by 0.05 e or more.", "A Bader charge is not an oxidation state: in a salt it's usually smaller, and in an alloy it also counts how the atoms share the space.", "Our own script averages the atoms' charges, and gives any maximum of the density on a bond between two like atoms of a non-metal or metalloid to those atoms.", "Electrons between the atoms, as in an electride, count as an atom's unless the density has a maximum there.", "The values leave out spin–orbit coupling."], "structure": {"cell": {"a": 4.019, "c": 16.041}, "sites": [["Zr", "1a", 0, 0, 0], ["Pt", "1c", 0.5, 0.5, 0], ["Pt", "1d", 0.5, 0.5, 0.5], ["Pt", "2h", 0.5, 0.5, 0.2495], ["Pt", "4i", 0, 0.5, 0.1232], ["Pt", "4i", 0, 0.5, 0.3753], ["In", "1b", 0, 0, 0.5], ["In", "2g", 0, 0, 0.252]], "relaxed_in": "r²SCAN", "starting_structure": "a calculated one from the Alexandria database"}, "values": {"mean_charges_e": {"Zr": 1.96, "Pt": -0.45, "In": 1.13}, "charges_of_unlike_sites_e": {"Pt1": -0.57, "Pt2": -0.37, "Pt3": -0.41, "Pt4": -0.51, "Pt5": -0.39}, "mean_basin_volumes_Å3": {"Zr": 11.3, "Pt": 17.4, "In": 12.9}}, "ground_state": {"method": "r²SCAN", "program": "our DFT code", "energy_above_hull_meV_per_atom": 0, "magnetic_order": "none"}, "run_times": {"this_property": ["Our DFT code, r²SCAN single point with Bader charges (16 atoms, 864 k-points): 26 s on 16 vCPUs (AMD EPYC)."]}}